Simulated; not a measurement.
{"formula": "La2Ni5Ga3", "space_group": "Ibam", "property": "plasma frequency and Fermi velocity", "method": {"name": "r²SCAN", "program": "The DFT code and BoltzTraP2 26.3.1", "known_error": "In our tests on 28 metals, its plasma frequencies missed the measured ones by 13% in the median and were mostly too high, most of all in the magnets Fe and FeSn, at 1.7 and 2.6 times the measured."}, "notes": ["BoltzTraP2 interpolated the bands from 1976 irreducible k-points. The sums over the Fermi surface are at 300 K, without spin–orbit coupling. The plasma frequency is Drude's, unscreened. All electrons are taken to have one mean free path λ, which isn't calculated. Correlations that make electrons heavier are left out."], "structure": {"cell": {"a": 9.838, "b": 11.731, "c": 5.795}, "sites": [["La", "8j", 0.238, 0.1265, 0], ["Ni", "4a", 0, 0, 0.25], ["Ni", "8g", 0, 0.2787, 0.25], ["Ni", "8j", 0.1499, 0.3844, 0], ["Ga", "4b", 0.5, 0, 0.25], ["Ga", "8j", 0.1021, 0.863, 0]], "relaxed_in": "r²SCAN", "starting_structure": "a calculated one from the Alexandria database"}, "values": {"plasma_frequency_eV": 2.89, "rms_fermi_velocity_1e5_m_per_s": 2.81, "resistivity_times_mean_free_path_1e-16_ohm_m2": 17.9, "lowest_plasma_frequency_eV": 2.59, "highest_plasma_frequency_eV": 3.13, "resistivity_times_mean_free_path_along_best_axis_1e-16_ohm_m2": 15.9, "resistivity_times_mean_free_path_along_worst_axis_1e-16_ohm_m2": 23.4}, "ground_state": {"method": "r²SCAN", "program": "dft", "energy_above_hull_meV_per_atom": 60, "magnetic_order": "none"}, "notes_on_the_results": {"notes": ["The plasma frequency is 3.13 eV along b, 2.93 along c and 2.59 along a, with a root mean square of 2.89. On their own k-mesh, these sums have 0.68 states per eV and atom at the Fermi level.", "The resistivity times λ is 15.9 × 10⁻¹⁶ Ω m² along c, 16.1 along b and 23.4 along a, with a harmonic mean of 17.9."]}, "run_times": {"this_property": ["r²SCAN single point with band energies, 12 runs (20 atoms, 144 k-points): from 28 s (bands at 51 k-points) to 1.9 min (bands at 659 k-points) on 16 vCPUs, summing to 13 min.", "BoltzTraP2, band interpolation and Boltzmann transport, 5 runs (20 atoms, 10 bands): from 3 s (120 irreducible k-points) to 23 s (1,976 irreducible k-points) on 4 vCPUs (Intel Xeon), summing to 39 s.", "Together these used 3.5 vCPU-hours."]}}